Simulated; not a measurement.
{"formula": "Li2NpSnSe4", "space_group": "P2/m", "property": "magnetic ground state among collinear orders", "method": {"name": "r²SCAN", "program": "dft", "known_error": "On compounds of Ce, Yb and the actinides in our tests, it told rightly whether a magnet has a net moment or is an antiferromagnet in 29 of 41, and gave moments to 30 of 43 that have no magnetic order."}, "notes": ["The moments are spins alone, and a site's is that within a sphere whose radius is about 0.4 of its atom's shortest bond.", "A label such as Se1 counts that element's sites, in the structure's order.", "The values with spin–orbit coupling rest on a further run, with no atom moved and the spins started along c. All the others leave it out. A small change in an actinide's spin doesn't show that the coupling matters little.", "A partly filled 5f shell has several states in r²SCAN, and a calculation can end in one that is up to 0.1 eV per atom above the lowest, with another gap and another ranking of the magnetic orders.", "The moments on neptunium are the spins alone, without the orbital moment, which opposes the spin and is usually as large or larger. The real moments on neptunium, and their order, may be quite different, or they may vanish.", "r²SCAN puts the filled 5f levels of neptunium too high and the empty ones too low, so the real gap may be much wider than r²SCAN's."], "caution": "Some of these results are doubtful; see the notes after them.", "values": {"magnetic_order": "antiferromagnetic", "kind_of_order_is_decided_in_this_method": true, "net_moment_μB_per_formula_unit": 0.0, "site_moments_μB": {"Np": [3.14, -3.14], "Se1": [0.06, -0.06], "Se2": [0.06, -0.06]}, "with_spin_orbit": {"sizes_of_spin_moments_μB": {"Np": 2.96}}, "without_it_on_the_same_k_points": {"sizes_of_spin_moments_μB": {"Np": 3.14}}, "list_of_orders": [{"order": "the ground state's order (spins opposed in none of the Np–Np pairs at 4.12 Å, none at 6.83 Å and all at 7.33 Å)", "energy_meV_per_magnetic_atom": -116}, {"order": "spins opposed in none of the Np–Np pairs at 4.12 Å, all at 6.83 Å and all at 7.33 Å", "energy_meV_per_magnetic_atom": -5.6}, {"order": "spins opposed in none of the Np–Np pairs at 4.12 Å, all at 6.83 Å and none at 7.33 Å", "energy_meV_per_magnetic_atom": -2.0}, {"order": "spins opposed in all of the Np–Np pairs at 4.12 Å, none at 6.83 Å and all at 7.33 Å", "energy_meV_per_magnetic_atom": -0.5}, {"order": "parallel spins", "energy_meV_per_magnetic_atom": 0}]}, "structure": {"cell": {"a": 6.828, "b": 4.127, "c": 7.324, "beta": 110.44}, "sites": [["Li", "1a", 0, 0, 0], ["Li", "1f", 0, 0.5, 0.5], ["Np", "1e", 0.5, 0.5, 0], ["Sn", "1g", 0.5, 0, 0.5], ["Se", "2m", 0.2477, 0, 0.7551], ["Se", "2n", 0.2492, 0.5, 0.2306]], "relaxed_in": "r²SCAN", "starting_structure": "a calculated one from the Alexandria database"}, "ground_state": {"method": "r²SCAN", "program": "dft", "energy_above_hull_meV_per_atom": 47}, "notes_on_the_results": {"notes": ["By their coarse meshes of k-points, the list's energies can be several meV off.", "Spins are parallel out to 6.83 Å, and opposed in all of the Np–Np pairs at 7.32 Å and in none at 7.98 Å. The spins form alternating (001) layers, 6.9 Å apart.", "This is the lowest state found from eight collinear starts. The list's distances and energies, per Np, are from rougher runs with fewer k-points, on the structure relaxed from parallel spins. With the two compared states relaxed and with the full k-points, this state lies 4.4 meV per Np below parallel spins. The list leaves out further states, from +0.7 up.", "The list's differences are far larger than the final runs', so its states probably have other fillings of the orbitals, and those differences aren't couplings of the spins."]}}